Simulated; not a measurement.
{"formula": "TaNb3V4O20", "space_group": "Pm", "property": "effective masses", "method": {"name": "r²SCAN without spin–orbit coupling or phonons, as the bare bands' conductivity masses, averaged over each edge's carriers at 300 K", "program": "The DFT code and BoltzTraP2 26.3.1", "known_error": "In our tests against HSE06 with spin–orbit coupling, r²SCAN's mean masses were 8% off for the electrons of 12 semiconductors and 13% off for the holes of nine, which were mostly too light."}, "notes": ["A carrier's mass is the harmonic mean over directions.", "The distance to the next band is the least at one k-point, among the states within 0.1 eV of the edge.", "Coordinates of k are in the reciprocal axes of the conventional cell.", "The remaining notes are on the crystal's structure and ground state.", "In our tests on thirteen oxides of pentavalent V, the gap in r²SCAN was from 13% narrower than the measured one to 30% wider, and more often wider."], "structure": {"cell": {"a": 6.979, "b": 5.555, "c": 11.901, "beta": 90.07}, "sites": [["Ta", "1a", -0.0009, 0, 0.0021], ["Nb", "1a", 0.1835, 0, 0.5017], ["Nb", "1b", 0.4964, 0.5, 0.384], ["Nb", "1b", 0.6854, 0.5, 0.8844], ["V", "1a", 0.3687, 0, 0.7888], ["V", "1a", 0.8095, 0, 0.2883], ["V", "1b", 0.3103, 0.5, 0.0967], ["V", "1b", 0.869, 0.5, 0.5969], ["O", "1a", 0.0158, 0, 0.3663], ["O", "1a", 0.1601, 0, 0.8655], ["O", "1a", 0.3123, 0, 0.6467], ["O", "1a", 0.8681, 0, 0.1472], ["O", "1b", 0.3666, 0.5, 0.2377], ["O", "1b", 0.5166, 0.5, 0.0204], ["O", "1b", 0.6618, 0.5, 0.5191], ["O", "1b", 0.8104, 0.5, 0.7382], ["O", "2c", 0.1817, 0.2502, 0.0658], ["O", "2c", 0.339, 0.2501, 0.4422], ["O", "2c", 0.4958, 0.2486, 0.8198], ["O", "2c", 0.6811, 0.2489, 0.3185], ["O", "2c", 0.839, 0.2501, 0.943], ["O", "2c", 0.997, 0.2513, 0.5667]], "relaxed_in": "r²SCAN", "starting_structure": "a calculated one from the Materials Project"}, "values": {"electron_mass_mₑ": 0.8, "electron_masses_by_direction_mₑ": {"at 8° from a": 0.7, "at 8° from the normal to the ab plane": 0.84, "along b": 0.88}, "electron_density_of_states_mass_mₑ": 0.94, "effective_density_of_conduction_states_at_300_K_per_cm3": 2.3e+19, "conduction_bottom_at": "Γ", "distance_to_the_next_conduction_band_eV": 0.0, "hole_mass_mₑ": 2.8, "hole_masses_by_direction_mₑ": {"along b": 1.3, "along a": 3.8, "along c": 22}, "hole_density_of_states_mass_mₑ": 4.7, "effective_density_of_valence_states_at_300_K_per_cm3": 2.5e+20, "valence_top_at": "zone-boundary point k = (0.5, 0, −0.5)", "distance_to_the_next_valence_band_eV": 0.01}, "ground_state": {"method": "r²SCAN", "program": "dft", "energy_above_hull_meV_per_atom": 0, "magnetic_order": "none"}, "run_times": {"this_property": ["r²SCAN single point with band energies, 5 runs (28 atoms, 24 k-points): from 17 s (bands at 39 k-points) to 59 s (bands at 260 k-points) on 16 vCPUs, summing to 3.4 min.", "BoltzTraP2, band interpolation and Boltzmann transport (28 atoms, 12 bands, 474 irreducible k-points): 5 s on 4 vCPUs (Intel Xeon).", "Together these used 54 vCPU-minutes."]}}